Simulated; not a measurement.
{"formula": "Sr3As4", "space_group": "Fdd2", "property": "pair of antisites", "of": {"defect": "As and Sr on each other's sites", "ends_as": "another defect, in which an exchanged atom lies far from the site that it was given", "charge": 0}, "method": {"name": "r²SCAN+rVV10 supercell, relaxed in a fixed cell", "program": "dft", "known_error": "It wasn't checked against measurement; in our tests larger cells changed it by up to 0.52 eV, and may change it by more where the two atoms aren't neighbours or leave their sites."}, "notes": ["Two nearby atoms of unlike elements, from among As and Sr, were exchanged in a supercell of 70 atoms that repeats every 11.6 Å, and all atoms were relaxed in the fixed cell.", "Only the neutral defect was calculated, though in a crystal with a gap a charged one may cost less.", "An element's sites are numbered in the order in which the structure lists them."], "caution": "The crystal's structure or ground state is in some doubt; see the notes after the results.", "values": {"energy_to_exchange_two_nearby_atoms_eV": 2.95}, "structure": {"cell": {"a": 14.845, "b": 17.854, "c": 5.975}, "sites": [["Sr", "8a", 0, 0, 0], ["Sr", "16b", 0.002, 0.1672, 0.4745], ["As", "16b", 0.0859, 0.3299, 0.4811], ["As", "16b", 0.0859, 0.4978, 0.001]], "relaxed_in": "r²SCAN+rVV10", "starting_structure": "a measured one from the Crystallography Open Database"}, "ground_state": {"method": "r²SCAN+rVV10", "program": "dft", "energy_above_hull_meV_per_atom": 0, "magnetic_order": "none"}, "notes_on_the_results": {"notes": ["The cheapest pair that stays exchanged is As2–Sr2 (3.23 Å), whose exchange takes 2.95 eV.", "The exchanged Sr ends 1.7 Å and the exchanged As ends 1.7 Å from the site that it was given, so the energy is that of what the swap turns into, and not of a plain pair of antisites. The distances that shorten by 0.4 Å or more, to under 3.6 Å, are 2 As–Sr from 4.18 to 3.09 Å, 1 As–As from 3.21 to 2.41 Å, 1 As–Sr from 4.19 to 3.34 Å, 1 As–Sr from 4.85 to 3.35 Å, 1 As–As from 3.22 to 2.58 Å, 1 As–Sr from 4.32 to 3.44 Å and 1 more, which may include new bonds. In all, 1 As and 1 Sr move by 1.7 Å.", "The crystal's gap in r²SCAN+rVV10 is 0.83 eV, and the swap leaves 2.0 electrons in it, about 0.2 eV above the valence band.", "A learned potential (PET-OMat) gave DFT its first guesses, and found no other low minimum by pushing the atoms around this pair, leaving aside any in which it goes back. Also relaxed: As2–Sr1 (3.24 Å), 0.29 eV higher; As1–Sr1 (3.14 Å), 1.50 eV higher; As1–Sr2 (5.37 Å) from its first guess, 2.15 eV higher; As1–Sr2 (5.26 Å) from a pushed guess, 2.24 eV higher; As1–Sr2 (3.16 Å), 2.26 eV higher; As1–Sr2 (3.22 Å), 2.31 eV higher; As1–Sr2 (5.37 Å) from a pushed guess, 2.42 eV higher; As1–Sr1 (5.43 Å), 2.85 eV higher; As1–Sr1 (5.39 Å), 2.91 eV higher; As1–Sr2 (5.26 Å) from its first guess, 2.96 eV higher; As1–Sr2 (5.47 Å), 2.98 eV higher; As1–Sr2 (5.35 Å), 3.11 eV higher. As2–Sr2 (3.19 Å), As2–Sr2 (3.25 Å), As1–Sr2 (3.30 Å), As1–Sr2 (3.21 Å) and As1–Sr1 (3.30 Å) don't count, since on relaxing one of the two atoms goes back to its own site. But the exchange of As2–Sr2 (3.19 Å) then leaves another defect, with an atom of As 2.1 Å from the nearest As site. That takes only about 2.0 eV, on the relaxation's k-points and with no further check, so the crystal may disorder more easily than its swap suggests. Further pairs were relaxed only with that potential, which puts As2–Sr1 (3.25 Å) and As2–Sr2 (3.27 Å) higher, though it can misrank them.", "The remaining notes are on the crystal's structure and ground state.", "At its size, the gap in r²SCAN+rVV10 is typically 20 to 40% too narrow, by our tests, and can be under half the real one."]}, "run_times": {"this_property": ["The learned potential PET-OMat, relaxations of a supercell with an antisite pair, 2 runs (70 atoms): 69 s (12 defect positions) and 1.8 min (6 defect positions) on 16 vCPUs.", "r²SCAN+rVV10 relaxation in a fixed cell, 21 runs (70 atoms, 9 k-points): from 48 s (5 steps) to 14 min (23 steps) on 16 vCPUs, summing to 86 min.", "r²SCAN+rVV10 single point, 41 runs (70 atoms): from 57 s (9 k-points, spin-polarised) to 5.9 min (32 k-points) on 16 vCPUs, summing to 1.7 h.", "r²SCAN+rVV10 single point (14 atoms, 45 k-points): 12 s on 4 vCPUs (Intel Xeon 6975P-C).", "Together these used 51 vCPU-hours.", "Its runs, timed or not, include those on the perfect crystal."]}}